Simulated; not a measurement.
{"subject": "A step of wet etching: the Si–B bond of Si(OH)₃–BH₃⁻, attacked in water by water, with 3 further water molecules", "context": "The cluster is a free molecule that stands for one site of boron-doped silicon, with no lattice to hold it. The etchant is met in rinses and every aqueous bath. Clusters and etchants are crossed systematically, so this needn't be a workable etch, and one step's rate isn't a film's etch rate.", "cluster_smiles": "O[Si:1](O)(O)[BH3-:2]", "etchant_smiles": "[OH2:3]", "numbered_atoms": "1 is the centre, 2 leaves it, and 3 or an atom like it attacks. Protons on N, O, S and halogens are free to move, so the names are of the starting forms.", "total_charge": -1, "method": {"search": "A learned potential (OrbMol-v2), with a correction for the solvent that we fitted to DFT, searched at random for the complexes, intermediates and saddles, with protons passing directly or by way of the other molecules. It kept only paths on which the named etchant breaks the named bond, though a water may bind the centre too, and which leave the cluster's other bonds whole. So an attack by another of the molecules, on another bond or on a capping group may be faster. Most of that search ran on a quicker network that we taught to copy the potential, which then refined the lowest. All structures are closed shells, so no path by way of radicals, or of the solid's own electrons and holes, was searched.", "structures_and_vibrations": "B3LYP-D4 in PySCF, in a C-PCM continuum of water with SMD's radii (but at least 2 Å for metals), then converged the lowest candidates, followed each saddle downhill to both its ends by relaxations in short steps, and gave the vibrations, by differences of its forces. Its basis is def2-SVP on H to F, and def2-TZVP on heavier atoms without the main groups' f functions, with diffuse functions on N, chalcogens and halogens. Every structure, vibration and energy here is from DFT or beyond. ", "energies": "Final energies are single points by PySCF, in the def2-TZVPD basis with density fitting, in SMD's continuum of water at 25 °C, with SMD18's radii for Br and I and at least 2 Å for each metal. Elements past Kr have def2's scalar-relativistic core potentials, and there is no other relativity, no spin–orbit coupling and no counterpoise correction. The second continuum is C-PCM, with 1.2 times the van der Waals radii (1.32 Å for H, and at least 2.4 Å for metals) and no surface tensions. The values in a vacuum are on the same structures. There most ions with two or more negative charges don't bind their last electrons, which only the basis holds in. CCSD(T) is a composite estimate of its basis limit in a vacuum, with ωB97M-V's solvation energy added: Hartree–Fock in quadruple zeta, MP2's correlation extrapolated from triple and quadruple zeta (both by PySCF), and Psi4's DLPNO-CCSD(T) less its local MP2 in triple zeta, with its normal cut-offs, but for a tight one on pairs and looser ones on triples. The bases are jun-cc-pV(n+d)Z for H, B to F and Al to Cl, cc-pwCVnZ for the d block, and aug-cc-pwCVnZ less its highest diffuse shell for the heavier p block, with core potentials from Cu on. The d block's outer cores and the heavier p block's d shells are correlated, and other cores are frozen. On 14 small reactions of ours, the local approximation was 0.014 eV (0.6% of their mean size) from canonical CCSD(T) on average, and at most 0.04 eV (3%), and bound every complex a little too weakly.", "charges_and_bond_orders": "Charges, Wiberg's bond orders (both in intrinsic atomic orbitals) and frontier levels are ωB97M-V's in SMD. Atoms are numbered by their lines in that point's own structure, and angles are in degrees.", "free_energies": "A free energy adds to each method's energy the zero-point and thermal terms of a rigid rotor and harmonic oscillator, with Grimme's free-rotor entropy for soft modes, at 1 mol/L. Each state is the lowest arrangement that was found for it, with no symmetry number or entropy of conformers, so values are for one bond. Changes of conformer and of hydrogen bonds, the moves of protons away from an intermediate's centre or within the reactants' and products' complexes, and a metal's uptake of water are all taken to be fast.", "barriers_and_rates": "The barrier is the largest rise in free energy along the path, from the separate reactants, their complex, or any intermediate that is reached before that rise's top. B3LYP-D4, with estimated thermal terms, judges which minima off the path are so reached. But where such a minimum seemed deep enough to raise the barrier, and its way in lay within about 30 kJ/mol of that top, ωB97M-V at 25 °C settles it for all methods. Every method's barrier is along the path that is lowest by ωB97M-V, which needn't be its own lowest. Rates are Eyring's, with no tunnelling or recrossing. The continuum is that of pure water at 25 °C at every temperature, which is a rough stand-in for a hot or concentrated bath, and its own entropy is counted in the energy. Bringing molecules together costs a gas's entropy here, so a barrier from the separate reactants probably grows too fast with temperature, by roughly 15 kJ/mol in 100 K, and these rates give no reliable activation energy."}, "known_errors": "These calculations missed their check against measurements, in every method. On 31 measured rates of molecules in water, ωB97M-V's barriers are 13 kJ/mol (17%) off on average, which is over a hundredfold in rate. It orders 49 of 53 clearly different pairs of molecules' rates rightly, but its differences are about as far off as the measured ones are large. Against 19 etch rates of Si, Ge and their compounds, each taken as one site's barrier, it's 27 kJ/mol (30%) off, and orders only 16 of 21 clear pairs rightly, so it doesn't predict selectivities. Its 22 activation energies are 30 kJ/mol (51%) too low on average. No molecule tested an oxidation, fluoride's attack on Si, or any bond of Si or Ge but Si–O, and nothing tested HfO₂, ZrO₂, a low-k film or any III–V compound but AlN. In our own tests, three new searches in place of the one, with an earlier and less thorough way of following them up, moved 102 barriers by 4 kJ/mol (6%) on average, 13 of them by over 10, and by at most 26. Converging and vibrating the structures again in a triple-zeta basis on every atom moved 21 smaller cases' barriers by 1.2 kJ/mol (1.4%) on average, and by at most 4. The forces leave out the grid's response. Adding it, on a finer grid, moved 34 structures' free energies by 0.3 kJ/mol on average (0.4% of a typical barrier), and by at most 3.", "separate_reactants": {"about": "The zero of every level is the cluster alone at 1 mol/L, and the etchant together with its waters at 13.8 mol/L, which is pure water's 55.3 shared among such clusters, each in the continuum.", "cluster": {"centre": "Si2", "centre's_charge": 1.61, "centre's_neighbours": [{"atoms": "Si2–B1", "group": "BH₃, which leaves", "length_ang": 1.974, "bond_order": 0.97, "charge": -0.82}, {"atoms": "Si2–O3", "group": "OH", "length_ang": 1.688, "bond_order": 0.71, "charge": -0.93, "hydrogen_bonds_accepted": 0, "angle_from_the_leaving_atom": 111}, {"atoms": "Si2–O4", "group": "OH", "length_ang": 1.681, "bond_order": 0.72, "charge": -0.93, "hydrogen_bonds_accepted": 0, "angle_from_the_leaving_atom": 114}, {"atoms": "Si2–O5", "group": "OH", "length_ang": 1.693, "bond_order": 0.69, "charge": -0.94, "hydrogen_bonds_accepted": 0, "angle_from_the_leaving_atom": 118}], "highest_filled_eV": -9.027, "lowest_empty_eV": 0.814}, "etchant_with_its_waters": {"molecules": "4 H₂O", "highest_filled_eV": -11.552}}, "mechanism": "direct: no adduct of the new group was found to lie on the path", "lowest_path_found": [{"point": "the reactants' complex", "molecules": "BSiH₆O₃⁻ + 4 H₂O", "free_energy_at_25_C_kJ_per_mol": {"ωB97M-V": 13.7, "PBE0-D3(BJ)": 9.5, "r²SCAN-D4": 6.7, "LC-ωPBE-D3(BJ)": 16.6, "CCSD(T)": 15.9, "ωB97M-V in C-PCM": 8.3}, "energy_without_thermal_terms_by_ωB97M-V_kJ_per_mol": -38.7, "centre": "Si2", "centre's_charge": 1.6, "centre's_neighbours": [{"atoms": "Si2–B5", "group": "BH₃, which leaves", "length_ang": 1.975, "bond_order": 0.98, "charge": -0.82}, {"atoms": "Si2–O1", "group": "OH", "length_ang": 1.704, "bond_order": 0.67, "charge": -0.89, "hydrogen_bonds_accepted": 1, "angle_from_the_leaving_atom": 115}, {"atoms": "Si2–O3", "group": "OH", "length_ang": 1.665, "bond_order": 0.76, "charge": -0.94, "hydrogen_bonds_accepted": 0, "angle_from_the_leaving_atom": 114}, {"atoms": "Si2–O4", "group": "OH", "length_ang": 1.697, "bond_order": 0.67, "charge": -0.89, "hydrogen_bonds_accepted": 1, "angle_from_the_leaving_atom": 117}]}, {"point": "saddle 1", "what": "Between the two ends of its descents, H18 moves from O8 to O9 and H22 moves from O9 to B5.", "unstable_mode_per_cm": "529i", "that_mode_mostly_changes": ["O9–H22", "O8–H18", "B5–H22", "O9–H18"], "free_energy_at_25_C_kJ_per_mol": {"ωB97M-V": 145.5, "PBE0-D3(BJ)": 124.5, "r²SCAN-D4": 111.1, "LC-ωPBE-D3(BJ)": 138.3, "CCSD(T)": 149.5, "ωB97M-V in C-PCM": 137.2}, "energy_without_thermal_terms_by_ωB97M-V_kJ_per_mol": 103.1, "centre": "Si2", "centre's_charge": 1.67, "centre's_neighbours": [{"atoms": "Si2–B5", "group": "BH₃, which leaves", "length_ang": 2.003, "bond_order": 0.86, "charge": -0.68}, {"atoms": "Si2–O1", "group": "OH", "length_ang": 1.66, "bond_order": 0.73, "charge": -0.95, "hydrogen_bonds_accepted": 0, "angle_from_the_leaving_atom": 116}, {"atoms": "Si2–O3", "group": "OH", "length_ang": 1.673, "bond_order": 0.71, "charge": -0.92, "hydrogen_bonds_accepted": 0, "angle_from_the_leaving_atom": 108}, {"atoms": "Si2–O4", "group": "OH", "length_ang": 1.653, "bond_order": 0.75, "charge": -0.97, "hydrogen_bonds_accepted": 0, "angle_from_the_leaving_atom": 115}], "other_changing_bonds": [{"atoms": "B5–H22", "length_ang": 1.542, "bond_order": 0.32}, {"atoms": "O8–H18", "length_ang": 1.342, "bond_order": 0.33}, {"atoms": "O9–H18", "length_ang": 1.111, "bond_order": 0.54}, {"atoms": "O9–H22", "length_ang": 1.527, "bond_order": 0.19}]}, {"point": "intermediate 1", "what": "an intermediate with the bond whole", "molecules": "BSiH₇O₃ + OH⁻ + 3 H₂O", "free_energy_at_25_C_kJ_per_mol": {"ωB97M-V": 73.4, "PBE0-D3(BJ)": 60.9, "r²SCAN-D4": 45.7, "LC-ωPBE-D3(BJ)": 68.8, "CCSD(T)": 76.7, "ωB97M-V in C-PCM": 61.6}, "energy_without_thermal_terms_by_ωB97M-V_kJ_per_mol": 26.9, "centre": "Si2", "centre's_charge": 1.85, "centre's_neighbours": [{"atoms": "Si2–B5", "group": "BH₄, which leaves", "length_ang": 2.161, "bond_order": 0.36, "charge": -0.38}, {"atoms": "Si2–O1", "group": "OH", "length_ang": 1.627, "bond_order": 0.78, "charge": -0.95, "hydrogen_bonds_accepted": 0, "angle_from_the_leaving_atom": 102}, {"atoms": "Si2–O3", "group": "OH", "length_ang": 1.64, "bond_order": 0.77, "charge": -0.96, "hydrogen_bonds_accepted": 1, "angle_from_the_leaving_atom": 117}, {"atoms": "Si2–O4", "group": "OH", "length_ang": 1.629, "bond_order": 0.78, "charge": -0.94, "hydrogen_bonds_accepted": 0, "angle_from_the_leaving_atom": 102}]}, {"point": "saddle 2", "what": "Between the two ends of its descents, H12 moves from O6 to O8 and H23 moves from O1 to O6.", "unstable_mode_per_cm": "896i", "that_mode_mostly_changes": ["O6–H12", "O8–H12"], "free_energy_at_25_C_kJ_per_mol": {"ωB97M-V": 73.6, "PBE0-D3(BJ)": 59.6, "r²SCAN-D4": 42.1, "LC-ωPBE-D3(BJ)": 68.6, "CCSD(T)": 79.5, "ωB97M-V in C-PCM": 62.7}, "energy_without_thermal_terms_by_ωB97M-V_kJ_per_mol": 35.6, "centre": "Si2", "centre's_charge": 1.85, "centre's_neighbours": [{"atoms": "Si2–B5", "group": "BH₄, which leaves", "length_ang": 2.206, "bond_order": 0.34, "charge": -0.38}, {"atoms": "Si2–O1", "group": "OH", "length_ang": 1.61, "bond_order": 0.83, "charge": -0.98, "hydrogen_bonds_accepted": 0, "angle_from_the_leaving_atom": 103}, {"atoms": "Si2–O3", "group": "OH", "length_ang": 1.645, "bond_order": 0.76, "charge": -0.95, "hydrogen_bonds_accepted": 1, "angle_from_the_leaving_atom": 118}, {"atoms": "Si2–O4", "group": "OH", "length_ang": 1.632, "bond_order": 0.78, "charge": -0.94, "hydrogen_bonds_accepted": 0, "angle_from_the_leaving_atom": 100}], "other_changing_bonds": [{"atoms": "O1–H23", "length_ang": 1.066, "bond_order": 0.58}, {"atoms": "O6–H12", "length_ang": 1.23, "bond_order": 0.42}, {"atoms": "O6–H23", "length_ang": 1.43, "bond_order": 0.26}, {"atoms": "O8–H12", "length_ang": 1.196, "bond_order": 0.45}]}, {"point": "intermediate 2", "what": "an intermediate with the bond whole", "molecules": "BSiH₆O₃⁻ + 4 H₂O", "free_energy_at_25_C_kJ_per_mol": {"ωB97M-V": 32.9, "PBE0-D3(BJ)": 31.3, "r²SCAN-D4": 15.3, "LC-ωPBE-D3(BJ)": 38.9, "CCSD(T)": 30.9, "ωB97M-V in C-PCM": 25.9}, "energy_without_thermal_terms_by_ωB97M-V_kJ_per_mol": -14.9, "centre": "Si2", "centre's_charge": 1.84, "centre's_neighbours": [{"atoms": "Si2–B5", "group": "BH₄, which leaves", "length_ang": 2.548, "bond_order": 0.19, "charge": -0.34}, {"atoms": "Si2–O1", "group": "OH", "length_ang": 1.627, "bond_order": 0.78, "charge": -0.93, "hydrogen_bonds_accepted": 0, "angle_from_the_leaving_atom": 95}, {"atoms": "Si2–O3", "group": "O", "length_ang": 1.57, "bond_order": 1.03, "charge": -1.06, "hydrogen_bonds_accepted": 2, "angle_from_the_leaving_atom": 99}, {"atoms": "Si2–O4", "group": "OH", "length_ang": 1.636, "bond_order": 0.77, "charge": -0.94, "hydrogen_bonds_accepted": 0, "angle_from_the_leaving_atom": 120}]}, {"point": "saddle 3", "what": "Between the two ends of its descents, Si2–O9 forms, Si2–B5 breaks, H17 moves from O6 to O1, H18 moves from O7 to O6 and H22 moves from O9 to O7.", "unstable_mode_per_cm": "131i", "that_mode_mostly_changes": ["Si2–O9"], "free_energy_at_25_C_kJ_per_mol": {"ωB97M-V": 62.2, "PBE0-D3(BJ)": 69.3, "r²SCAN-D4": 51.0, "LC-ωPBE-D3(BJ)": 72.5, "CCSD(T)": 64.0, "ωB97M-V in C-PCM": 60.4}, "energy_without_thermal_terms_by_ωB97M-V_kJ_per_mol": 21.9, "centre": "Si2", "centre's_charge": 1.83, "centre's_neighbours": [{"atoms": "Si2–B5", "group": "BH₄, which leaves", "length_ang": 2.736, "bond_order": 0.15, "charge": -0.37}, {"atoms": "Si2–O1", "group": "O", "length_ang": 1.567, "bond_order": 1.04, "charge": -1.07, "hydrogen_bonds_accepted": 2, "angle_from_the_leaving_atom": 99}, {"atoms": "Si2–O3", "group": "OH", "length_ang": 1.647, "bond_order": 0.75, "charge": -0.91, "hydrogen_bonds_accepted": 0, "angle_from_the_leaving_atom": 105}, {"atoms": "Si2–O4", "group": "OH", "length_ang": 1.647, "bond_order": 0.74, "charge": -0.91, "hydrogen_bonds_accepted": 0, "angle_from_the_leaving_atom": 85}, {"atoms": "Si2–O9", "group": "OH₂", "length_ang": 2.436, "bond_order": 0.17, "charge": -0.76, "hydrogen_bonds_accepted": 0, "angle_from_the_leaving_atom": 166}]}, {"point": "the products' complex", "molecules": "SiH₄O₄ + BH₄⁻ + 3 H₂O", "free_energy_at_25_C_kJ_per_mol": {"ωB97M-V": -89.7, "PBE0-D3(BJ)": -83.9, "r²SCAN-D4": -99.2, "LC-ωPBE-D3(BJ)": -81.2, "CCSD(T)": -88.4, "ωB97M-V in C-PCM": -93.2}, "energy_without_thermal_terms_by_ωB97M-V_kJ_per_mol": -137.4, "centre": "Si2", "centre's_charge": 1.94, "centre's_neighbours": [{"atoms": "Si2–B5", "group": "BH₄, which leaves", "length_ang": 4.331, "bond_order": 0, "charge": -0.56}, {"atoms": "Si2–O1", "group": "OH", "length_ang": 1.64, "bond_order": 0.74, "charge": -0.92, "hydrogen_bonds_accepted": 0}, {"atoms": "Si2–O3", "group": "OH", "length_ang": 1.628, "bond_order": 0.77, "charge": -0.95, "hydrogen_bonds_accepted": 0}, {"atoms": "Si2–O4", "group": "OH", "length_ang": 1.635, "bond_order": 0.75, "charge": -0.92, "hydrogen_bonds_accepted": 0}, {"atoms": "Si2–O6", "group": "OH", "length_ang": 1.642, "bond_order": 0.73, "charge": -0.92, "hydrogen_bonds_accepted": 1}]}], "barrier": {"at_25_C_kJ_per_mol": {"ωB97M-V": 145.5, "PBE0-D3(BJ)": 124.5, "r²SCAN-D4": 111.1, "LC-ωPBE-D3(BJ)": 138.3, "CCSD(T)": 149.5, "ωB97M-V in C-PCM": 137.2}, "range_over_the_methods_kJ_per_mol": 38.4, "that_range_as_percent_of_ωB97M-V's_barrier": 26, "by_ωB97M-V_it_runs": "from the separate reactants to saddle 1", "its_parts_by_ωB97M-V_kJ_per_mol": {"energy_in_a_vacuum": 32.4, "the_continuum": 70.7, "zero_point_energy": -4.0, "thermal_enthalpy": -4.6, "minus_T_times_entropy": 51.1}, "the_same_rise_by_the_structures'_B3LYP-D4_kJ_per_mol": 121.4}, "rates": [{"celsius": 25, "barrier_by_ωB97M-V_kJ_per_mol": 145.5, "log10_of_the_rate_per_second_in_pure_water": {"ωB97M-V": -12.7, "PBE0-D3(BJ)": -9.0, "r²SCAN-D4": -6.7, "LC-ωPBE-D3(BJ)": -11.4, "CCSD(T)": -13.4, "ωB97M-V in C-PCM": -11.3}}, {"celsius": 80, "barrier_by_ωB97M-V_kJ_per_mol": 155.5, "log10_of_the_rate_per_second_in_pure_water": {"ωB97M-V": -10.1, "PBE0-D3(BJ)": -7.0, "r²SCAN-D4": -5.0, "LC-ωPBE-D3(BJ)": -9.1, "CCSD(T)": -10.7, "ωB97M-V in C-PCM": -8.9}}, {"celsius": 160, "barrier_by_ωB97M-V_kJ_per_mol": 170.3, "log10_of_the_rate_per_second_in_pure_water": {"ωB97M-V": -7.6, "PBE0-D3(BJ)": -5.0, "r²SCAN-D4": -3.4, "LC-ωPBE-D3(BJ)": -6.7, "CCSD(T)": -8.1, "ωB97M-V in C-PCM": -6.6}}], "another_path": {"mechanism": "direct: no adduct of the new group was found to lie on the path", "points": ["the reactants' complex", {"point": "saddle 4", "what": "Between the two ends of its descents, H16 moves from O9 to O6, H17 moves from O6 to B5 and H22 moves from O4 to O9.", "unstable_mode_per_cm": "650i", "that_mode_mostly_changes": ["O6–H17", "B5–H17"], "free_energy_at_25_C_kJ_per_mol": {"ωB97M-V": 146.0, "PBE0-D3(BJ)": 128.8, "r²SCAN-D4": 115.9, "LC-ωPBE-D3(BJ)": 140.8, "CCSD(T)": 149.8, "ωB97M-V in C-PCM": 142.7}, "energy_without_thermal_terms_by_ωB97M-V_kJ_per_mol": 94.7, "centre": "Si2", "centre's_charge": 1.6, "centre's_neighbours": [{"atoms": "Si2–B5", "group": "BH₃, which leaves", "length_ang": 2.008, "bond_order": 0.89, "charge": -0.68}, {"atoms": "Si2–O1", "group": "OH", "length_ang": 1.691, "bond_order": 0.7, "charge": -0.93, "hydrogen_bonds_accepted": 0, "angle_from_the_leaving_atom": 105}, {"atoms": "Si2–O3", "group": "OH", "length_ang": 1.712, "bond_order": 0.62, "charge": -0.91, "hydrogen_bonds_accepted": 1, "angle_from_the_leaving_atom": 110}, {"atoms": "Si2–O4", "group": "O", "length_ang": 1.606, "bond_order": 0.94, "charge": -1.08, "hydrogen_bonds_accepted": 2, "angle_from_the_leaving_atom": 120}], "other_changing_bonds": [{"atoms": "B5–H17", "length_ang": 1.61, "bond_order": 0.28}, {"atoms": "O6–H17", "length_ang": 1.441, "bond_order": 0.25}, {"atoms": "O9–H22", "length_ang": 1.021, "bond_order": 0.68}]}, "intermediate 2", "saddle 3", "the products' complex"], "barrier_at_25_C_kJ_per_mol": {"ωB97M-V": 146.0, "PBE0-D3(BJ)": 128.8, "r²SCAN-D4": 115.9, "LC-ωPBE-D3(BJ)": 140.8, "CCSD(T)": 149.8, "ωB97M-V in C-PCM": 142.7}}, "net_reaction": {"about": "That bond's reaction with the neutral reagent, between separate molecules in the continuum with no explicit water, each at 1 mol/L but for water, which is pure. Against eight measured equilibria, ωB97M-V's net reactions are 28 kJ/mol (109%) too favourable for the four in which HF replaces a borate's OH, and 6 (47%) off on average for the rest.", "smiles": "O + [BH3-][Si](O)(O)O >> O[Si](O)(O)O + [BH4-]", "free_energy_at_25_C_kJ_per_mol": {"ωB97M-V": -109.1, "PBE0-D3(BJ)": -98.5, "r²SCAN-D4": -112.5, "LC-ωPBE-D3(BJ)": -102.6, "CCSD(T)": -108.7, "ωB97M-V in C-PCM": -110.5}, "energy_without_thermal_terms_by_ωB97M-V_kJ_per_mol": -95.2}, "starts_in_the_search": 8244, "series": ["Si(OH)₃ bound to a dopant, in which what changes is the group that leaves", "Si(OH)₃–BH₃⁻ with each etchant"], "structures_ang": {"the separate cluster": ["B 0.591 -0.943 -1.262", "Si -0.087 0.085 0.281", "O 1.017 1.266 0.770", "O -0.433 -0.864 1.625", "O -1.554 0.910 0.102", "H 1.675 -1.460 -0.970", "H 0.741 -0.168 -2.215", "H -0.230 -1.818 -1.562", "H 0.731 1.865 1.477", "H -0.866 -0.428 2.375", "H -1.585 1.555 -0.620"], "the reactants' complex": ["O -0.212 1.638 0.499", "Si -0.902 1.065 -0.949", "O 0.353 0.533 -1.903", "O -1.571 -0.397 -0.407", "B -2.122 2.337 -1.841", "O 2.248 -1.059 -0.633", "O 0.013 -2.592 0.107", "O 0.571 -2.035 2.739", "O 1.841 0.231 1.713", "H -0.039 2.592 0.521", "H 1.050 -0.035 -1.499", "H -2.343 -0.322 0.174", "H -1.519 3.396 -2.053", "H -2.511 1.850 -2.908", "H -3.087 2.546 -1.096", "H 3.168 -1.146 -0.924", "H 2.268 -0.587 0.242", "H 0.868 -2.256 -0.236", "H -0.611 -1.852 -0.088", "H -0.260 -1.853 3.203", "H 0.301 -2.309 1.825", "H 1.391 -0.511 2.179", "H 1.105 0.768 1.334"], "saddle 1": ["O -0.924 1.284 1.444", "Si -0.850 -0.372 1.521", "O -1.934 -0.639 2.767", "O -1.551 -1.037 0.179", "B 0.916 -1.164 2.041", "O 0.536 2.438 -0.572", "O -1.080 1.726 -2.736", "O -0.264 -0.673 -2.066", "O 1.649 -0.070 -0.672", "H -0.407 1.737 0.732", "H -1.996 -1.549 3.089", "H -1.077 -0.957 -0.711", "H 1.892 -1.432 1.237", "H 0.710 -2.333 2.328", "H 1.469 -0.521 2.914", "H 1.115 1.642 -0.627", "H -0.069 2.324 -1.343", "H 0.848 -0.397 -1.369", "H -0.819 0.766 -2.560", "H -2.024 1.775 -2.525", "H -0.139 -1.415 -2.674", "H 1.494 -0.809 0.656", "H 2.503 -0.326 -1.053"], "intermediate 1": ["O -0.291 1.835 -0.190", "Si -0.463 0.585 -1.218", "O 0.973 -0.174 -1.438", "O -1.591 -0.522 -0.824", "B -1.356 1.541 -2.939", "O 0.443 1.316 2.285", "O 2.583 -0.798 0.555", "O 0.712 -1.238 2.256", "O -0.716 -2.574 0.590", "H -1.448 -3.001 1.059", "H 1.586 -0.373 -0.666", "H 0.523 0.294 2.352", "H -1.978 0.866 -3.726", "H -1.952 1.565 -1.866", "H -1.023 2.667 -3.233", "H -1.273 -1.336 -0.324", "H -0.290 1.560 2.869", "H 3.080 -0.028 0.866", "H -0.254 0.935 -2.846", "H 0.974 -1.673 3.080", "H 1.898 -0.998 1.294", "H -0.165 -2.094 1.314", "H 0.026 1.645 0.749"], "saddle 2": ["O 0.030 1.736 -0.195", "Si -0.345 0.540 -1.206", "O 0.978 -0.382 -1.534", "O -1.561 -0.452 -0.758", "B -1.313 1.599 -2.882", "O 0.004 1.250 2.253", "O 2.691 -0.840 0.461", "O 0.788 -1.043 2.274", "O -0.745 -2.521 0.717", "H -1.471 -2.907 1.228", "H 1.646 -0.523 -0.804", "H 0.378 0.080 2.317", "H -1.957 0.946 -3.673", "H -1.884 1.666 -1.804", "H -0.904 2.692 -3.208", "H -1.290 -1.273 -0.254", "H -0.909 1.278 2.574", "H 3.225 -0.059 0.670", "H -0.230 0.941 -2.803", "H 1.015 -1.327 3.171", "H 2.036 -0.926 1.221", "H -0.182 -2.020 1.385", "H 0.001 1.546 0.854"], "intermediate 2": ["O 1.789 -0.094 1.298", "Si 0.290 -0.413 0.750", "O -0.488 0.667 -0.082", "O -0.475 -1.083 2.031", "B 1.070 -1.902 -1.165", "O -3.153 -1.287 1.755", "O 0.926 2.419 -1.457", "O -3.119 0.751 -0.046", "O 3.226 1.546 -0.288", "H 3.736 1.059 -0.953", "H 0.344 1.781 -0.941", "H -3.267 -0.557 1.090", "H 1.858 -2.771 -0.832", "H 1.593 -0.839 -1.439", "H 0.199 -2.240 -1.948", "H -1.459 -1.214 1.952", "H -3.428 -2.095 1.295", "H -3.382 1.598 0.344", "H 0.354 -1.806 -0.069", "H -2.113 0.770 -0.072", "H 0.664 3.303 -1.160", "H 2.459 1.935 -0.785", "H 2.374 0.471 0.722"], "saddle 3": ["O 0.793 -0.544 -0.326", "Si 0.446 0.860 0.276", "O 1.616 1.881 0.827", "O -1.043 1.198 0.894", "B -0.510 2.059 -1.990", "O -0.862 -2.564 -0.131", "O -0.788 -2.329 2.568", "O 1.331 -0.794 -2.935", "O 0.766 -0.097 2.493", "H 0.423 0.482 3.191", "H 2.111 1.571 1.600", "H -1.710 -2.296 -0.516", "H -0.877 3.192 -1.718", "H 0.148 1.967 -3.018", "H -1.387 1.214 -1.898", "H -1.724 1.366 0.223", "H -0.252 -1.771 -0.251", "H -0.874 -2.505 1.594", "H 0.409 1.822 -1.098", "H 0.967 0.019 -3.316", "H -0.343 -3.110 2.930", "H 0.219 -0.924 2.559", "H 1.140 -0.698 -1.960"], "the products' complex": ["O -1.875 -2.227 -1.909", "Si -1.288 -1.274 -0.711", "O -2.306 -1.387 0.554", "O 0.204 -1.892 -0.450", "B 2.562 0.246 0.565", "O -1.181 0.310 -1.129", "O -0.392 1.903 1.063", "O 1.094 1.047 -2.320", "O -1.722 0.156 2.686", "H -2.138 -0.826 1.359", "H 0.861 -1.326 0.012", "H -0.384 0.580 -1.666", "H 2.206 1.432 0.561", "H 3.631 0.137 1.174", "H 1.700 -0.443 1.130", "H 1.723 0.730 -1.634", "H -0.764 1.469 0.264", "H -1.218 0.864 2.209", "H 2.717 -0.146 -0.601", "H 1.317 0.535 -3.113", "H 0.556 1.661 1.021", "H -2.491 0.606 3.070", "H -2.813 -2.153 -2.136"], "saddle 4": ["O 2.488 0.851 1.685", "Si 1.236 0.368 0.658", "O 1.112 1.611 -0.512", "O -0.170 0.376 1.433", "B 1.896 -1.329 -0.191", "O -0.801 -1.497 -1.410", "O -1.269 1.151 -1.855", "O -2.313 1.632 0.660", "O -1.592 -1.767 1.150", "H 2.266 1.568 2.299", "H 1.908 1.752 -1.046", "H -2.512 -1.517 1.322", "H 1.737 -2.344 0.466", "H 3.054 -1.181 -0.560", "H 1.515 -1.597 -1.406", "H -1.205 -1.667 -0.514", "H 0.617 -1.459 -1.160", "H -0.366 1.394 -1.545", "H -1.814 1.372 -1.062", "H -2.242 2.567 0.901", "H -1.454 1.201 0.991", "H -1.042 -0.926 1.331", "H -1.050 -0.559 -1.635"]}, "run_times": ["search by a learned potential (OrbMol-v2) plus a model of solvation, 3 runs (11 to 23 atoms): 73 to 1,241 s each on 16 vCPUs (AMD EPYC).", "convergence of saddles, with the descents to their ends, by B3LYP-D4 in C-PCM water, in PySCF, 4 runs (23 atoms): 442 to 834 s each on 8 vCPUs (AMD EPYC, Intel Xeon).", "relaxation of the lowest candidates by B3LYP-D4 in C-PCM water, in PySCF, 4 runs (23 atoms): 241 to 506 s each on 8 vCPUs (AMD EPYC).", "vibrations by B3LYP-D4 in C-PCM water, in PySCF, 8 runs (23 atoms): 341 to 602 s each on 16 vCPUs (AMD EPYC, Intel Xeon).", "relaxation of the lowest candidates by B3LYP-D4 in C-PCM water, in PySCF, 5 runs (3 to 12 atoms): 14 to 133 s each on 4 vCPUs (AMD EPYC).", "vibrations by B3LYP-D4 in C-PCM water, in PySCF, 5 runs (3 to 12 atoms): 7 to 235 s each on 4 vCPUs (AMD EPYC, Intel Xeon).", "search by a learned potential (OrbMol-v2) plus a model of solvation, 3 runs (3 to 9 atoms): 10 to 208 s each on 4 vCPUs (AMD EPYC).", "def2-TZVPD single points in PySCF, in four functionals in SMD water, and in ωB97M-V also in C-PCM and a vacuum, 13 runs (3 to 23 atoms): 18 to 462 s each on 4 vCPUs (AMD EPYC, Intel Xeon)."]}